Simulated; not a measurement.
{"formula": "Sn3N4", "space_group": "Fd-3m", "property": "point defect", "of": {"defect": "S on N's site"}, "method": {"name": "r²SCAN supercell at one k-point, searched from several starting structures in PBEsol, relaxed in VASP, given its energies by single points in our DFT code, corrected for its size, and set against HSE06's band edges", "program": "VASP 6.6.1 for the supercells' structures, with our DFT code for their energies, our DFT code for the band edges and the permittivity, and pydefect 0.10.1 for the correction", "known_error": "Twenty donors' levels were 0.15 eV from measured ones on average, but the seven deeper than 0.1 eV were 0.4 off and the worst 1.4; formation energies were 0.5 eV off for Schottky and Frenkel pairs, nearly all in halides, and a like calculation of neutral oxygen vacancies was 0.8 eV off. All those tests but the oxygen vacancies' had VASP's energies for the supercells, and not our DFT code's. The cells weren't relaxed again in our DFT code, which would usually change the energies only slightly."}, "notes": ["Charges from +1 to −1 were calculated, in a supercell of 84 atoms whose images lie 11.1 Å apart. There, at one mean-value k-point, away from Γ, VASP relaxed ten defect structures with PBEsol, and then, with r²SCAN, the best at each charge that the defect held. A relaxation stops, often at its first step in the second functional, once it is predicted to gain under 4 meV more in the first or 8 meV in the second, and that gain is counted. One that runs out of steps may have up to 50 meV left. The size correction (after Kumagai and Oba) uses a static permittivity of 15.4.", "Only the nearest neighbours are listed, so longer bonds may be left out."], "caution": "Some of these results are doubtful; see the notes after them.", "values": {"host_band_gap_eV": 1.64, "stable_charges": [1, 0], "further_charges_may_be_stable": true, "transition_levels": [{"charges": "+1/0", "above_valence_band_eV": 1.63, "below_conduction_band_eV": 0.01, "kind": "shallow donor"}], "formation_energy_with_fermi_level_at_valence_band_top_eV": {"+1": -0.2, "0": 1.43}, "formation_energy_with_fermi_level_in_mid_gap_eV": 0.62, "growth_for_these_energies": {"chemical_potentials_from_elements_at_0_K_eV": {"S": -0.97, "N": 0.0}, "in_equilibrium_with": ["the phases into which the crystal would decompose, in its place", "elemental Sn", "solid SnS from the Materials Project"]}}, "structure": {"origin_choice": 2, "cell": {"a": 9.037}, "sites": [["Sn", "8a", 0.125, 0.125, 0.125], ["Sn", "16d", 0.5, 0.5, 0.5], ["N", "32e", 0.259, 0.259, 0.259]], "relaxed_in": "r²SCAN", "starting_structure": "a calculated one from the Materials Project"}, "ground_state": {"method": "r²SCAN", "program": "our DFT code", "energy_above_hull_meV_per_atom": 89, "magnetic_order": "none"}, "notes_on_the_results": {"notes": ["Aligned by the mean electrostatic potential, HSE06's valence-band top lies 0.55 eV below r²SCAN's, and its conduction-band bottom 0.13 eV above r²SCAN's, whose gap is 0.96 eV with the supercell's settings. These values leave out spin–orbit coupling, which hardly changes the ground state's gap. Unless it is said below, a deep level stays put while those edges move, so its depth changes by that edge's shift.", "The formation energies and levels are from single points in our DFT code with r²SCAN, at the same k-point, on the structures that VASP relaxed: the perfect cell's and the defect's at charges of +1 and −1. The elements' energies are our DFT code's too, as the chemical potentials are. The structures, the spins, the orbitals that decide which states count and the band masses are VASP's. So are r²SCAN's own gap and band edges above.", "The level (+1/0) is shallow: no deeper state of its electron was found by a search that began in PBEsol, and a hydrogen-like model with a calculated band mass of 0.13 free-electron masses binds it by under 0.01 eV.", "At a charge of +1, it has 4 Sn at 2.39 to 2.50 Å, where N had 4 Sn at 2.10 to 2.18 Å, and lies 0.3 Å off the site.", "By these energies the crystal can't form from N₂ at 1000 K and 1 bar (−1.03 eV for N), so, of the growths that its competing phases allow, the one that needs the least of that gas is taken, whether or not it is the best. These energies put the crystal 80 meV per atom above its competing phases of other formulas, so it is taken as level with them, which narrows the chemical potentials' range or fixes them.", "At a charge of −1 the extra electrons spread widely from each of the search's usual starting structures that settled in PBEsol, whose conduction band lies too low. So four distorted starting structures were relaxed again at a k-point where that band lies 0.99 eV higher. None gave a settled structure with those electrons localised in the gap. A DX centre isn't ruled out.", "With the Fermi level at the valence-band top, the formation energy is 5.16 eV at a charge of −1. By these runs that charge is never stable, and in a larger cell the defect may not keep it.", "With the Fermi level less than 0.20 eV above the valence-band top its energy is below zero, so it would form until it had pushed the Fermi level back. No growth is in equilibrium with so unstable a crystal. Its own atoms' chemical potentials are on average 0.08 eV higher than those that are used, and one element's may be many times that, which would shift the formation energies, but not the levels. The supercell's shape and volume were held, and the strain around this S reaches its images, so the formation energies may be too high or too low.", "The remaining notes are on the crystal's structure and ground state.", "At its size, the gap in r²SCAN is typically 20 to 40% too narrow, by our tests, and can be under half the real one."]}, "run_times": {"this_property": ["Our DFT code, HSE06 single point with band energies (14 atoms, 5×5×5 k-mesh, bands at 1 k-point): 50 s on 16 vCPUs (AMD EPYC).", "Our DFT code, r²SCAN single point with band energies (14 atoms, 5×5×5 k-mesh, bands at 4 k-points): 6 s on 4 vCPUs (AMD EPYC).", "Our DFT code, r²SCAN DFPT Γ-point phonons, permittivity and Born charges with their ground state (14 atoms, 5×5×5 k-mesh, 7×7×7 k-mesh for the density and further k-points of its own for the field's response): 85 s on 4 vCPUs (AMD EPYC 9R45).", "pydefect, finite-size charge corrections, 10 runs: 2 to 3 s each on 4 vCPUs (Intel Xeon), summing to 26 s.", "Our DFT code, r²SCAN single point, 3 runs (84 atoms, 1 k-point): from 58 s (charged cell) to 73 s on 4 vCPUs (Intel Xeon), summing to 3.2 min.", "Its runs, timed or not, include those on the perfect crystal, and any on an element, but not those behind its hull of competing phases."]}}